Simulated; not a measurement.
{"formula": "FeIn2TeSe3", "space_group": "P1", "property": "band gap", "method": {"name": "HSE06, without phonons or spin–orbit coupling, but for the values that name the coupling", "program": "dft", "known_error": "In our tests on 44 magnetic insulators of 3d metals, HSE06 missed the measured gap, mostly an edge of absorption, by 0.7 eV on average, and was usually too wide."}, "notes": ["Whether the gap is direct is judged in the zone of the magnetic cell, which is twice as large as the crystal's primitive cell and folds its bands.", "HSE06 can open a false gap in a magnetic chalcogenide, pnictide or intermetallic compound of V, Cr, Fe, Co or Ni that is really a metal, or make a real gap far too wide: in one of our tests three times the measured one.", "That is with the moments along c, and is only an estimate, since a magnet's band edges may be other states in the two methods.", "The remaining notes are on the crystal's structure and ground state.", "r²SCAN+rVV10 can choose the wrong magnetic order, or give one to a crystal that really has none."], "structure": {"cell": {"a": 5.847, "b": 5.906, "c": 7.069, "alpha": 113.87, "beta": 113.42, "gamma": 90.78}, "sites": [["Fe", "1a", 0, 0, 0], ["In", "1a", 0.5098, 0.477, 0.9864], ["In", "1a", 0.7405, 0.2202, 0.4761], ["Te", "1a", 0.1338, 0.6439, 0.7159], ["Se", "1a", 0.3543, 0.3721, 0.2472], ["Se", "1a", 0.6225, 0.0757, 0.7346], ["Se", "1a", 0.9102, 0.8516, 0.2459]], "relaxed_in": "r²SCAN+rVV10", "starting_structure": "a calculated one from the Open Quantum Materials Database"}, "values": {"band_gap_eV": 1.99, "gap_type": "direct", "least_direct_gap_eV": 1.99, "band_gap_with_spin_orbit_eV": 1.98}, "ground_state": {"method": "r²SCAN+rVV10", "program": "dft", "energy_above_hull_meV_per_atom": 36, "band_gap_eV": 0.55, "band_gap_with_spin_orbit_eV": 0.54, "magnetic_order": "antiferromagnetic"}, "notes_on_the_results": {"notes": ["The gap with spin–orbit coupling is HSE06's, less the 0.01 eV that the coupling takes from the gap in r²SCAN+rVV10 on this structure."]}, "run_times": {"this_property": ["HSE06 single point with band energies (14 atoms, 24 k-points, bands at 5 k-points, spin-polarised): 96 s on 16 vCPUs (AMD EPYC)."]}}